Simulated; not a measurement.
{"formula": "CaNi4Sn12", "space_group": "Im-3", "property": "relaxed structure and formation energy", "method": {"name": "r²SCAN", "program": "dft", "known_error": "On alloys and other crystals with few anions or none in our tests, it missed measured formation enthalpies by 0.05 eV per atom and volumes by 1.5% on average. Its competing phases and elements may have used any of our builds. Put on one zero, their energies agreed within 0.13 meV per atom in nine of ten, but about one magnetic run in fifty ended in another state."}, "notes": ["A learned potential took the relaxation's first steps, and DFT finished it. No distortion of lower symmetry was looked for, except any that an order of spins or orbitals brings, so the crystal may be unstable against one.", "The values with spin–orbit coupling rest on a further run, with no atom moved. All the others leave it out.", "The hull is built from a list of measured and predicted phases of these elements, in the same method. Most of those were relaxed by a learned potential and then loosely by DFT, which in a few left the potential's cell as it was.", "In our tests the cohesive energies of 22 transition metals missed by 0.4 eV per atom on average, and a compound carries its elements' errors in proportion.", "The states at the Fermi level are averaged over about 0.1 eV.", "The formation energy is relative to fcc Ca, ferromagnetic fcc Ni and grey Sn.", "Our list of phases has no other structure of this formula, so none was compared.", "r²SCAN puts grey tin, the reference for Sn, about 0.1 eV per atom too far below white tin, the metal (against the real difference in Mehl et al., arXiv:2010.07168). So a metal's formation energy can be about 0.1 eV too high for each Sn atom, as our fit to measured intermetallics also finds, with a wide scatter. That changes its energy above the hull only where elemental Sn is a competing phase."], "structure": {"cell": {"a": 9.181}, "sites": [["Ca", "2a", 0, 0, 0], ["Ni", "8c", 0.25, 0.25, 0.25], ["Sn", "24g", 0, 0.1671, 0.3363]], "relaxed_in": "r²SCAN", "before_relaxation": {"source": "a calculated one from the Alexandria database", "space_group": "Im-3", "cell": {"a": 9.268}, "sites": [["Ca", "2a", 0, 0, 0], ["Ni", "8c", 0.25, 0.25, 0.25], ["Sn", "24g", 0, 0.1671, 0.3354]]}}, "values": {"formation_energy_eV_per_atom": -0.145, "energy_above_hull_meV_per_atom": 51, "cohesive_energy_eV_per_atom": 3.66, "band_gap_eV": 0.0, "states_at_fermi_level_per_eV_per_atom": 0.43, "unenhanced_sommerfeld_coefficient_mJ_per_K2_per_mol_of_atoms": 1.01, "density_g_per_cm3": 7.29, "volume_Å3_per_atom": 22.76, "magnetic_order": "none", "formation_energy_with_spin_orbit_eV_per_atom": -0.144, "band_gap_with_spin_orbit_eV": 0.0, "states_at_fermi_level_with_spin_orbit_per_eV_per_atom": 0.43, "dimensions_of_bonding": 3, "is_polar": false, "nearest_neighbours_Å": {"Ni–Sn": 2.54, "Ca–Sn": 3.45}, "neighbours": {"Ca": "12 Sn at 3.45 Å [icosahedron]", "Ni": "6 Sn at 2.54 Å [octahedron, angles 84 to 96°]", "Sn": "2 Ni at 2.54 Å (129° apart), 6 Sn (1 at 3.01, 1 at 3.07 and 4 at 3.41 Å) and 1 Ca at 3.45 Å"}, "shortest_distances_of_other_pairs_Å": {"Ca–Ni": 3.98}, "lowest_mixture_of_other_formulas": [{"formula": "NiSn", "space_group": "P6_3/mmc", "share_of_atoms": 0.353, "formation_energy_eV_per_atom": -0.21}, {"formula": "Sn", "share_of_atoms": 0.353}, {"formula": "CaNiSn3", "space_group": "Cmmm", "share_of_atoms": 0.294, "formation_energy_eV_per_atom": -0.416, "structure_is_from": "Alexandria"}], "energy_above_that_mixture_meV_per_atom": 51}, "notes_on_the_results": {"notes": ["The relaxed crystal is itself among the listed phases, one from Alexandria.", "No lower state came from starting with parallel or opposed spins."]}, "run_times": {"relaxation_and_ground_state": ["The learned potential PET-OMat, first guess at the structure, which DFT may not use (17 atoms): 9 s on 4 vCPUs (AMD EPYC).", "r²SCAN single point, 7 runs (17 atoms): from 7 s (108 k-points, light settings) to 26 s (256 k-points) on 4 vCPUs, summing to 1.8 min.", "r²SCAN single point, 3 runs (spin-polarised, light settings): from 15 s (34 atoms, 54 k-points) to 24 s (17 atoms, 5×5×5 k-mesh) on 16 vCPUs, summing to 59 s.", "r²SCAN relaxation (17 atoms, 5×5×5 k-mesh, 5 steps): 5 s on 16 vCPUs (AMD EPYC).", "r²SCAN single point with band energies (17 atoms, 5×5×5 k-mesh, bands at 43 k-points): 8 s on 16 vCPUs (AMD EPYC).", "r²SCAN single point with density of states (17 atoms, 4×4×4 k-mesh, 8×8×8 k-mesh for the density of states): 8 s on 16 vCPUs (AMD EPYC).", "r²SCAN+SOC single point with density of states (17 atoms, 4×4×4 k-mesh, 8×8×8 k-mesh for the density of states): 20 s on 16 vCPUs (AMD EPYC).", "Together these used 35 vCPU-minutes."]}}